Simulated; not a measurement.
{"formula": "BaTiSe3", "space_group": "P6_3/mmc", "property": "optical response and colour of a metal", "method": {"name": "r²SCAN+rVV10", "program": "dft", "known_error": "In our tests on 21 metals, its reflectance near 633 nm missed the measured one by 4 percentage points in the median, but by 19 to 28 in copper, TiN and AuAl₂, and in an earlier test by 38 in VN."}, "notes": ["The spectrum is that of independent particles, without local fields or spin–orbit coupling. The free electrons' damping isn't calculated, but taken as 0.1 eV. The transitions between bands are smeared by 0.1 eV, and their lifetimes, which would smooth peaks and dips, are left out.", "A reflectance is a flat surface's at normal incidence, and the colour is that of its mirror reflection in daylight. They and ε are means over polarisations. The film is free-standing and has that mean ε, and the sunlight is AM1.5G. The sphere is far smaller than the wavelength, and a value for a range is a mean over photon energy. The dip is the lowest clear local minimum from 390 to 750 nm, and its place is only rough."], "caution": "Some of these results are doubtful; see the notes after them.", "structure": {"cell": {"a": 7.027, "c": 6.007}, "sites": [["Ba", "2c", "1/3", "2/3", 0.25], ["Ti", "2a", 0, 0, 0], ["Se", "6h", 0.8306, 0.6612, 0.25]], "relaxed_in": "r²SCAN+rVV10", "starting_structure": "a calculated one from the Materials Project"}, "values": {"unscreened_plasma_energy_of_free_electrons_eV": null, "polarisation_of_plasmon_and_onset": "none, as they are those of the mean ε", "lowest_plasmon_eV": null, "interband_onset_eV": null, "reflectance_percent": {"450 nm": 28, "550 nm": 26, "633 nm": 31, "650 nm": 31}, "permittivity_at_633_nm": {"ε1": 6.1, "ε2": 7.3}, "dip_in_reflectance": {"wavelength_nm": 530, "reflectance_percent": 26}, "interband_ε2": {"0.5 eV": 15, "0.75 eV": 4.6, "1 eV": 3.2, "1.25 eV": 6.0, "1.5 eV": 8.7, "2 eV": 7.3, "3 eV": 7.1, "5 eV": 6.7}, "colour_CIELAB": {"L*": 60, "a*": 5, "b*": 0, "C*": 5}, "sunlight_absorbed_by_an_opaque_piece_percent": 68, "daylight_through_a_10_nm_film_percent": 54, "width_of_hyperbolic_range_eV": 0.17, "absorption_of_a_small_sphere_in_water_um2_per_um3": {"400 to 700 nm": 12, "700 to 1350 nm": 4.8}, "mean_interband_ε2_from_800_to_2500_nm": 6.1}, "ground_state": {"method": "r²SCAN+rVV10", "program": "dft", "energy_above_hull_meV_per_atom": 5, "magnetic_order": "none"}, "notes_on_the_results": {"notes": ["In this method it is a semimetal, whose few free carriers depend on how the Fermi level is smeared. Their plasma energy comes out about 1.3 eV (1.0 across c and 1.8 along c), which is too rough to count as a value, and the plasmon gets none either.", "Up to 8 eV, the mean ε₂ of the transitions between bands has local peaks of 9.8 at 1.6 eV, 8.8 at 3.6 eV and 9.0 at 5.2 eV. It is already over 1 at 0.3 eV, the lowest energy that is looked at, so no onset is given.", "At 633 nm, depending on the polarisation, it reflects 29% across c and 34% along c, a contrast of 5 points.", "Between 0.5 and 5 eV, a small sphere of it in water absorbs with its most prominent peak at 0.83 eV, where its cross-section for each volume is 12 μm² per μm³ and ε is −3.0 + 2.7i for the polarisation that absorbs most. By 5 eV that cross-section has risen further, to 35. The sphere's plasmon needs ε₁ near −3.5 and a small ε₂.", "From 0.66 eV to 0.83 eV the crystal is hyperbolic: ε₁ is negative for one polarisation and positive for another, and in both larger in size than ε₂. The loss matters least at 0.78 eV, where ε is 7.8 + 5.2i across c and −5.5 + 3.5i along c. Its lower end is set by the positive ε₁, and just beyond it ε is 6.5 + 6.7i across c. Its upper end is set by the negative ε₁, and just beyond it ε is −2.5 + 2.6i along c."]}, "run_times": {"this_property": ["r²SCAN+rVV10 single point with independent-particle optics (10 atoms, 252 k-points, 91 empty bands): 21 min on 4 vCPUs (AMD EPYC)."]}}